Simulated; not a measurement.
{"formula": "SrPd6As4", "space_group": "P-6m2", "property": "plasma frequency and Fermi velocity", "method": {"name": "r²SCAN", "program": "The DFT code and BoltzTraP2 26.3.1", "known_error": "In our tests on 28 metals, its plasma frequencies missed the measured ones by 13% in the median and were mostly too high, most of all in the magnets Fe and FeSn, at 1.7 and 2.6 times the measured."}, "notes": ["BoltzTraP2 interpolated the bands from 108 irreducible k-points. The sums over the Fermi surface are at 300 K, without spin–orbit coupling. The plasma frequency is Drude's, unscreened. All electrons are taken to have one mean free path λ, which isn't calculated. Correlations that make electrons heavier are left out."], "values": {"plasma_frequency_eV": 3.59, "rms_fermi_velocity_1e5_m_per_s": 4.0, "resistivity_times_mean_free_path_1e-16_ohm_m2": 16.2, "lowest_plasma_frequency_eV": 3.28, "highest_plasma_frequency_eV": 4.15, "resistivity_times_mean_free_path_along_best_axis_1e-16_ohm_m2": 12.8, "resistivity_times_mean_free_path_along_worst_axis_1e-16_ohm_m2": 18.7}, "structure": {"cell": {"a": 7.365, "c": 4.047}, "sites": [["Sr", "1a", 0, 0, 0], ["Pd", "3j", 0.5373, 0.4627, 0], ["Pd", "3k", 0.2012, 0.7988, 0.5], ["As", "1c", "1/3", "2/3", 0], ["As", "3k", 0.8113, 0.1887, 0.5]], "relaxed_in": "r²SCAN", "starting_structure": "a calculated one from the Alexandria database"}, "ground_state": {"method": "r²SCAN", "program": "dft", "energy_above_hull_meV_per_atom": 50, "magnetic_order": "none"}, "notes_on_the_results": {"notes": ["The plasma frequency is 3.28 eV in the ab plane and 4.15 along c, with a root mean square of 3.59. On their own k-mesh, these sums have 0.53 states per eV and atom at the Fermi level.", "The resistivity times λ is 18.7 × 10⁻¹⁶ Ω m² in the ab plane and 12.8 along c, with a harmonic mean of 16.2."]}, "run_times": {"this_property": ["r²SCAN single point with band energies (11 atoms, 270 k-points, bands at 56 k-points): 33 s on 4 vCPUs (AMD EPYC).", "r²SCAN single point with band energies, 2 runs (11 atoms, 270 k-points): 12 s (bands at 108 k-points) and 36 s (bands at 320 k-points) on 16 vCPUs (AMD EPYC).", "BoltzTraP2, band interpolation and Boltzmann transport, 2 runs (11 atoms): 4 s (5 bands, 56 irreducible k-points) and 6 s (6 bands, 108 irreducible k-points) on 4 vCPUs (AMD EPYC).", "Together these used 16 vCPU-minutes."]}}